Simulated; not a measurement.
{"material": "amorphous Al₅₆Hf₄₄ oxynitride with 50% N", "nominal_atomic_percent": {"Al": 23.57, "Hf": 18.52, "N": 28.96, "O": 28.96}, "how_its_cells_were_made": "The learned potential PET-MAD-S 1.6 cooled 6 melts of about 101 atoms (starting temperature 4200 to 4400 K) at 92 to 96 K/ps, with its pressure corrected to DFT's, to 45% of their starting temperature, and then to 300 K in a few ps. VASP, in r²SCAN+rVV10 without spin, then relaxed each glass's atoms and volume at 0 K. Springs kept the hot anions from pairing. So fast a quench leaves more disorder than a real glass has, and the composition may really crystallise or unmix.", "cell": "Number 1 of 6. One cell's values scatter about the glass's.", "atoms_in_the_cell": {"Al": 23, "Hf": 19, "N": 29, "O": 29}, "structure": {"method": "A learned potential's quench, last relaxed in r²SCAN+rVV10 by our DFT code.", "cubic_cell_side_angstrom": 10.71, "positions_angstrom": {"Al": [[10.36, 6.69, 8.57], [10.35, 5.62, 6.22], [9.21, 5.67, 3.39], [2.31, 4.09, 4.95], [3.73, 4.13, 0.58], [0.28, 8.71, 1.85], [5.65, 4.83, 6.82], [5.31, 7.79, 5.59], [6.29, 5.93, 1.17], [0.33, 8.84, 7.31], [8.35, 4.07, 7.77], [1.73, 5.69, 10.49], [10.61, 3.6, 9.73], [6.48, 5.34, 4.11], [0.26, 2.91, 6.7], [1.54, 1.0, 7.75], [5.99, 3.82, 9.7], [3.29, 9.33, 3.12], [7.43, 3.49, 1.92], [8.07, 1.82, 10.06], [9.59, 6.02, 0.63], [4.52, 6.47, 8.89], [5.91, 8.95, 2.52]], "Hf": [[0.39, 0.07, 4.46], [0.45, 0.95, 0.54], [3.52, 7.64, 0.68], [6.35, 10.42, 5.46], [8.93, 8.3, 4.57], [3.64, 9.35, 8.19], [8.27, 0.26, 2.41], [7.71, 7.56, 7.83], [3.27, 0.88, 5.54], [5.17, 2.64, 3.55], [8.09, 2.68, 4.93], [2.56, 6.28, 6.61], [9.11, 9.25, 10.39], [2.79, 3.48, 8.38], [3.95, 1.16, 0.44], [5.88, 9.62, 10.39], [5.3, 1.43, 8.17], [10.52, 3.03, 2.72], [1.71, 6.14, 3.02]], "N": [[0.74, 7.02, 7.12], [0.74, 2.5, 8.51], [4.78, 8.18, 9.63], [2.02, 8.13, 2.24], [10.13, 6.59, 4.63], [1.71, 9.92, 7.86], [2.88, 5.67, 1.38], [6.97, 1.87, 2.76], [10.67, 5.5, 9.96], [3.29, 1.79, 7.47], [0.99, 1.39, 5.93], [4.46, 2.81, 9.82], [6.27, 3.73, 5.02], [6.54, 3.59, 7.97], [9.36, 3.67, 6.21], [3.95, 5.07, 7.67], [4.47, 0.1, 9.49], [1.38, 4.39, 6.54], [2.82, 5.87, 4.64], [4.43, 9.84, 1.56], [2.72, 6.9, 9.6], [9.85, 9.47, 3.1], [8.71, 3.93, 3.19], [7.1, 8.48, 6.06], [9.04, 0.64, 0.41], [4.8, 10.48, 6.78], [9.72, 8.48, 8.61], [8.94, 5.87, 7.63], [2.32, 10.25, 4.3]], "O": [[7.25, 9.53, 1.27], [1.21, 4.02, 3.58], [7.67, 6.59, 3.58], [0.43, 9.69, 0.38], [0.79, 1.18, 2.44], [7.07, 3.05, 0.23], [9.71, 7.75, 0.89], [10.48, 5.58, 2.09], [4.98, 0.8, 4.31], [6.15, 6.34, 8.04], [10.19, 9.39, 5.79], [4.83, 8.62, 4.04], [6.05, 4.66, 2.45], [8.97, 3.13, 9.18], [7.46, 1.13, 6.09], [9.48, 1.47, 3.83], [7.19, 9.67, 3.67], [6.97, 0.69, 9.28], [3.44, 2.79, 4.71], [7.39, 8.49, 9.6], [2.21, 1.18, 10.49], [5.51, 7.4, 1.63], [4.05, 2.82, 1.79], [7.93, 5.53, 0.8], [5.24, 5.26, 10.55], [3.98, 7.82, 6.8], [5.63, 6.1, 5.43], [10.56, 3.0, 0.71], [2.2, 4.01, 10.28]]}}, "density": {"method": "The volume that VASP's r²SCAN+rVV10 gave after the learned potential's quench.", "known_error": "It was 4% from the measured density (root mean square) in 45 oxide glasses and dense films.", "g_per_cm3": 6.6}, "thermal_conductivity": {"method": "Calculated by the harmonic theory of Allen and Feldman, in r²SCAN+rVV10 without spin, by our plane-wave PAW DFT code. That relaxed the cell's atoms again at its volume, to 0.003 eV/Å, and found its force constants by perturbation theory, at 500 eV and Γ. They were interpolated to 4×4×4 wavevectors, with the long-ranged forces of the Born charges. A mode's diffusivity sums its couplings to the others by the heat flux, and we gave that sum's delta function a Gaussian's standard deviation of 1.4 meV, which is four spacings of the lower half of the modes. The modes have Bose–Einstein statistics, and the structure is frozen at every temperature. Anharmonicity, the long free paths of sound waves, any electrons' heat and a film's interfaces are left out.", "known_error": "It usually reads low, and it failed its check on films. For about 55 bulk oxide glasses at room temperature, it gave a median 0.8 of the measured value, and 0.65 to 1.1 for eight in ten. About a quarter of those were measured as diffusivities, which we multiplied by our own heat capacities. For 19 oxide and nitride films the median was 0.8 too, but that range was 0.5 to 1.6, and it predicted the changes between one laboratory's films no better than assuming none. In–Zn and In–Ga–Zn oxides read 0.45 to 0.75, and no oxide of Hf or Zr could be checked. Other temperatures are nearly unchecked, and the cold values can be much lower still, as Si₃N₄'s was at 100 K.", "at_300_k_w_per_m_k": 0.787, "along_x_y_and_z_at_300_k_w_per_m_k": [0.766, 0.776, 0.818], "by_temperature_w_per_m_k": {"100 K": 0.337, "150 K": 0.488, "200 K": 0.614, "250 K": 0.712, "300 K": 0.787, "400 K": 0.885, "500 K": 0.942, "600 K": 0.977}}, "dielectric_response": {"method": "Perturbation theory in r²SCAN+rVV10 by our DFT code, on a shifted 2×2×2 mesh, with the ions' part from the harmonic modes at Γ. One soft mode can dominate that part in a cell.", "known_error": "These weren't themselves checked against measurements. In 356 oxide cells both constants were a median 2% above those of a method in VASP, whose static constant erred by about 25% against measured oxides. That one was 1.6 to 1.8 times too high for five of nine films with much La or Zr, and only 0.4 to 0.6 of the four highest measured constants, those of Nb₂O₅, SrTa₂O₆, LaLuO₃ and a bismuth borate.", "electronic_dielectric_constant": 4.65, "static_dielectric_constant": 16.2, "mean_born_charges_e": {"Al": 2.82, "Hf": 4.45, "N": -2.8, "O": -2.35}}, "run_times": ["r²SCAN+rVV10 relaxation, perturbation theory with a field and Allen–Feldman sums in our DFT code (100 atoms): 481 s on 16 vCPUs (AMD EPYC)."]}